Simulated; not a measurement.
{"formula": "SrAu2Ge", "space_group": "Cmcm", "property": "electric field gradients and quadrupole couplings", "method": {"name": "r²SCAN", "program": "dft", "known_error": "These runs use's own PAW data, which differ from the ground state's."}, "notes": ["The gradients are for atoms at rest. Vzz is the tensor's principal value of largest size. A coupling is the size of eQVzz/h, for the isotope's tabulated quadrupole moment Q (Stone, IAEA, INDC(NDS)-0833, 2021).", "Spin–orbit coupling is left out, which can move the gradients at and beside Au. In our tests it moved some heavy elements' by next to nothing, and Bi's in Bi₂Se₃ by over half."], "caution": "Some of these results are doubtful; see the notes after them.", "values": {"sites": {"Sr": {"Vzz_1e21_V_per_m2": 4.5, "asymmetry": 0.92, "isotope": "87Sr", "quadrupole_coupling_size_MHz": 33.2, "highest_NQR_line_MHz": 5.13}, "Au": {"Vzz_1e21_V_per_m2": -18.9, "asymmetry": 0.16, "Vzz_axis": "towards a neighbouring Au", "isotope": "197Au", "quadrupole_coupling_size_MHz": 250, "highest_NQR_line_MHz": 125}, "Ge": {"Vzz_1e21_V_per_m2": 5.9, "asymmetry": 0.63, "isotope": "73Ge", "quadrupole_coupling_size_MHz": 27.9, "highest_NQR_line_MHz": 4.5}}}, "structure": {"cell": {"a": 4.522, "b": 10.77, "c": 7.213}, "sites": [["Sr", "4c", 0, 0.0611, 0.25], ["Au", "8f", 0, 0.3594, 0.0545], ["Ge", "4c", 0, 0.7713, 0.25]], "relaxed_in": "r²SCAN", "starting_structure": "a calculated one from the Alexandria database"}, "ground_state": {"method": "r²SCAN", "program": "dft", "energy_above_hull_meV_per_atom": 78, "magnetic_order": "none"}, "notes_on_the_results": {"notes": ["By Löwdin's projections in the DFT code, Au's d orbitals hold 9.64 electrons, and dxy + dx²−y² − (dxz + dyz)/2 − dz² is +0.06, with z along the axis of Vzz. These counts move charge from anions to cations, so they compare only between sites with like neighbours, and to about 0.03 electron. A positive imbalance makes Vzz more positive, but uneven p orbitals, which aren't counted, often outweigh it.", "The gradient at Au is less sure than the known error says. Those of linear gold(I) were 11 to 38% too small, and those of square-planar gold(III) up to 1.9 mm/s off, most of all where the measured one is near zero.", "At Sr and Ge, a coarser mesh of k-points may change the gradient by up to a quarter, or by 0.04 × 10²¹ V/m² where it is small.", "Where the asymmetry is near 1, Vzz's sign and axis say little."]}, "run_times": {"this_property": ["r²SCAN single point with electric field gradients (8 atoms, 2,240 k-points): 2.6 min on 4 vCPUs (Intel Xeon).", "r²SCAN single point with electric field gradients on a coarser k-mesh as a check (8 atoms, 1,120 k-points): 53 s on 4 vCPUs (Intel Xeon).", "r²SCAN single point (8 atoms, 540 k-points): 38 s on 4 vCPUs (AMD EPYC).", "Together these used 16 vCPU-minutes."]}}